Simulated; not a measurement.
{"formula": "Ta2NbIr3", "space_group": "Imma", "property": "relaxed structure and formation energy", "method": {"name": "r²SCAN", "program": "dft", "known_error": "On alloys and other crystals with few anions or none in our tests, it missed measured formation enthalpies by 0.05 eV per atom and volumes by 1.5% on average. Its competing phases and elements may have used any of our builds. Put on one zero, their energies agreed within 0.13 meV per atom in nine of ten, but about one magnetic run in fifty ended in another state."}, "notes": ["A learned potential took the relaxation's first steps, and DFT finished it. No distortion of lower symmetry was looked for, except any that an order of spins or orbitals brings, so the crystal may be unstable against one.", "The values with spin–orbit coupling rest on a further run, with no atom moved. All the others leave it out.", "The hull is built from a list of measured and predicted phases of these elements, in the same method. Most of those were relaxed by a learned potential and then loosely by DFT, which in a few left the potential's cell as it was.", "In our tests the cohesive energies of 22 transition metals missed by 0.4 eV per atom on average, and a compound carries its elements' errors in proportion.", "The states at the Fermi level are averaged over about 0.1 eV.", "A label such as Ta1 counts that element's sites, in the structure's order.", "The formation energy is relative to bcc Ta, bcc Nb and fcc Ir.", "Our list of phases has no other structure of this formula, so none was compared."], "structure": {"cell": {"a": 4.143, "b": 7.573, "c": 12.187}, "sites": [["Ta", "4e", 0, 0.25, 0.1547], ["Ta", "4e", 0, 0.25, 0.5212], ["Nb", "4e", 0, 0.25, 0.8243], ["Ir", "4a", 0, 0, 0], ["Ir", "8h", 0, 0.0236, 0.3338]], "relaxed_in": "r²SCAN", "before_relaxation": {"source": "a calculated one from the Alexandria database", "space_group": "Imma", "cell": {"a": 4.096, "b": 7.712, "c": 12.281}, "sites": [["Ta", "4e", 0, 0.25, 0.16], ["Ta", "4e", 0, 0.25, 0.5128], ["Nb", "4e", 0, 0.25, 0.8272], ["Ir", "4a", 0, 0, 0], ["Ir", "8h", 0, 0.0134, 0.3337]]}}, "values": {"formation_energy_eV_per_atom": -0.643, "energy_above_hull_meV_per_atom": 0, "cohesive_energy_eV_per_atom": 7.93, "band_gap_eV": 0.0, "states_at_fermi_level_per_eV_per_atom": 0.67, "unenhanced_sommerfeld_coefficient_mJ_per_K2_per_mol_of_atoms": 1.57, "density_g_per_cm3": 17.92, "volume_Å3_per_atom": 15.93, "magnetic_order": "none", "formation_energy_with_spin_orbit_eV_per_atom": -0.646, "band_gap_with_spin_orbit_eV": 0.0, "states_at_fermi_level_with_spin_orbit_per_eV_per_atom": 0.66, "dimensions_of_bonding": 3, "is_polar": false, "nearest_neighbours_Å": {"Ta–Ir": 2.67, "Nb–Nb": 2.75}, "neighbours": {"Ta1": "8 Ir (2 at 2.67, 4 at 2.69 and 2 at 2.78 Å) and 4 Ta (2 at 2.98 and 2 at 3.11 Å) [cuboctahedron]", "Ta2": "8 Ir (2 at 2.72, 4 at 2.82 and 2 at 2.86 Å), 2 Nb at 2.80 Å and 2 Ta at 2.98 Å [cuboctahedron]", "Nb": "2 Nb at 2.75 Å, 2 Ta at 2.80 Å and 8 Ir (2 at 2.83, 2 at 2.86 and 4 at 2.93 Å) [cuboctahedron]", "Ir1": "6 Ta (2 at 2.67 and 4 at 2.82 Å), 2 Nb at 2.86 Å and 4 Ir at 2.90 Å [cuboctahedron]", "Ir2": "5 Ta at 2.69 to 2.86 Å, 3 Nb (1 at 2.83 and 2 at 2.93 Å) and 4 Ir (2 at 2.90 and 2 at 2.91 Å) [cuboctahedron]"}, "lowest_mixture_of_other_formulas": [{"formula": "TaIr2", "space_group": "I4_1/amd", "share_of_atoms": 0.4, "formation_energy_eV_per_atom": -0.723, "structure_is_from": "our own calculations"}, {"formula": "TaIr", "space_group": "Cmcm", "share_of_atoms": 0.333, "formation_energy_eV_per_atom": -0.652, "structure_is_by_analogy": true}, {"formula": "TaNb5Ir2", "space_group": "P-4m2", "share_of_atoms": 0.267, "formation_energy_eV_per_atom": -0.497, "structure_is_from": "OQMD"}], "energy_above_that_mixture_meV_per_atom": -3}, "notes_on_the_results": {"notes": ["The TaIr in the mixture lies 11 meV per atom below a measured form, which is in space group Pmma (COD 1523600).", "The relaxed crystal is itself among the listed phases, one from Alexandria.", "No lower state came from starting with parallel or opposed spins."]}, "run_times": {"relaxation_and_ground_state": ["The learned potential PET-MAD, first guess at the structure, which DFT may not use (12 atoms): 14 s on 4 vCPUs (AMD EPYC).", "r²SCAN single point, 9 runs (12 atoms): from 11 s (189 k-points, light settings) to 33 s (189 k-points, spin-polarised, light settings) on 4 vCPUs (AMD EPYC), summing to 3.1 min.", "r²SCAN single point, 3 runs: from 11 s (12 atoms, 480 k-points) to 24 s (24 atoms, 96 k-points, spin-polarised, light settings) on 16 vCPUs (AMD EPYC), summing to 58 s.", "r²SCAN relaxation (12 atoms, 189 k-points, 8 steps): 15 s on 16 vCPUs (AMD EPYC).", "r²SCAN single point with band energies (12 atoms, 288 k-points, bands at 193 k-points): 20 s on 16 vCPUs (AMD EPYC).", "r²SCAN single point with density of states (12 atoms, 128 k-points, 1,024-point k-mesh for the density of states): 12 s on 16 vCPUs (AMD EPYC).", "r²SCAN+SOC single point with density of states (12 atoms, 128 k-points, 1,024-point k-mesh for the density of states): 51 s on 16 vCPUs (AMD EPYC).", "Together these used 55 vCPU-minutes."]}}